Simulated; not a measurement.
{"formula": "Sr2ZnP2", "space_group": "Ibam", "property": "electronic permittivity and Born charges", "method": {"name": "HSE06 perturbation theory, with the ions held, on the structure from r²SCAN+rVV10", "program": "dft", "known_error": "In our tests of HSE06 on 19 crystals without moments, the electronic permittivity was typically 2% from the measured one, and at worst 35% too low."}, "notes": ["The indices and the reflectance, at normal incidence, hold well below the gap and above the vibrations, and the polarisability is by Clausius and Mossotti's relation. A single permittivity is a mean over directions, and the single index and the reflectance follow from the mean electronic permittivity. The principal indices are listed lowest first, and the birefringence is their spread.", "Tensors have x along a and y in the plane of a and b, and a Born tensor is that of the atom at its site's listed position, with a row for each direction of the field.", "The structure's stability wasn't tested in HSE06."], "caution": "Some of these results are doubtful; see the notes after them.", "values": {"electronic_permittivity": 7.59, "refractive_index": 2.75, "principal_refractive_indices": [2.681, 2.701, 2.878], "birefringence": 0.196, "reflectance_below_the_gap": 0.218, "electronic_polarisability_Å3_per_formula_unit": 20.3, "electronic_permittivity_tensor": [[7.19, 0, 0], [0, 7.3, 0], [0, 0, 8.28]], "born_charges_e": [{"site": "Sr", "mean": 2.4, "tensor": [[2.42, 0.47, 0], [0.08, 2.39, 0], [0, 0, 2.4]]}, {"site": "Zn", "mean": 1.68, "tensor": [[1.37, 0, 0], [0, 1.3, 0], [0, 0, 2.37]]}, {"site": "P", "mean": -3.24, "tensor": [[-3.1, -0.55, 0], [-0.54, -3.03, 0], [0, 0, -3.59]]}]}, "structure": {"cell": {"a": 6.443, "b": 12.456, "c": 6.173}, "sites": [["Sr", "8j", 0.1912, 0.3594, 0], ["Zn", "4a", 0, 0, 0.25], ["P", "8j", 0.2089, 0.1109, 0]], "relaxed_in": "r²SCAN+rVV10", "starting_structure": "a calculated one from the Open Quantum Materials Database"}, "ground_state": {"method": "r²SCAN+rVV10", "program": "dft", "energy_above_hull_meV_per_atom": 0, "magnetic_order": "none"}, "notes_on_the_results": {"notes": ["Those differ slightly, which adds to the error of any difference between the runs, and can by itself fail a check.", "The field's k-mesh was a little too coarse. So HSE06's response is corrected by two thirds of the change that r²SCAN shows from that mesh to a converged one, since HSE06's electronic permittivity changed by about that share in our tests. Uncorrected, the mean electronic permittivity is 7.37.", "Where the gap without exact exchange is narrow or closed, as it is here, HSE06's electronic permittivity can be far off.", "The remaining notes are on the crystal's structure and ground state.", "At its size, the gap in r²SCAN+rVV10 is typically 20 to 40% too narrow, by our tests, and can be under half the real one."]}, "run_times": {"this_property": ["HSE06 single point (10 atoms, 32 k-points): 13 s on 16 vCPUs (AMD EPYC).", "HSE06 DFPT permittivity and Born charges with their ground state (10 atoms, 32 k-points): 19 min on 16 vCPUs (Intel Xeon).", "r²SCAN DFPT permittivity and Born charges with their ground state (10 atoms, 32 k-points): 3.1 min on 4 vCPUs (Intel Xeon).", "r²SCAN DFPT permittivity and Born charges with their ground state (10 atoms, 96 k-points, further k-points of its own for the field's response): 22 s on 16 vCPUs (AMD EPYC).", "Together these used 5.4 vCPU-hours."]}}